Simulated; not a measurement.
{"formula": "CoCr2SeS3", "space_group": "Imm2", "property": "Bader charges", "method": {"name": "r²SCAN, with Bader's analysis of the density", "program": "our DFT code", "known_error": "In our tests on over 100 crystals, our DFT code's and VASP's mean charges of an element differed by 0.01 e in the median, and by about 0.3 e at most, in perchlorates, where our DFT code's match a calculation with all the electrons."}, "notes": ["Sites are numbered by element in the order of the structure's list, and are given only where an element's atoms differ by 0.05 e or more.", "A Bader charge is not an oxidation state: in a salt it's usually smaller, and in an alloy it also counts how the atoms share the space.", "Our own script averages the atoms' charges, and gives any maximum of the density on a bond between two like atoms of a non-metal or metalloid to those atoms.", "The remaining notes are on the crystal's structure and ground state.", "r²SCAN's large moments can open a gap in a chalcogenide or pnictide of Fe, Co or Ni that is really a metal, as FeSe is, though a real gap may also be over twice as wide.", "r²SCAN can choose the wrong magnetic order, or give one to a crystal that really has none."], "values": {"mean_charges_e": {"Co": 0.92, "Cr": 1.38, "Se": -0.8, "S": -0.96}, "charges_of_unlike_sites_e": {"Co1": 0.88, "Co2": 0.97}, "mean_basin_volumes_Å3": {"Co": 13.4, "Cr": 9.8, "Se": 25.2, "S": 22.8}}, "structure": {"cell": {"a": 7.107, "b": 7.095, "c": 10.038}, "sites": [["Co", "2a", 0, 0, 0], ["Co", "2b", 0, 0.5, 0.2715], ["Cr", "4c", 0.2491, 0, 0.3965], ["Cr", "4d", 0, 0.2427, 0.6426], ["Se", "4c", 0.2608, 0, 0.147], ["S", "4c", 0.2363, 0, 0.6369], ["S", "4d", 0, 0.2312, 0.4031], ["S", "4d", 0, 0.271, 0.8814]], "relaxed_in": "r²SCAN", "starting_structure": "a calculated one from the Alexandria database"}, "ground_state": {"method": "r²SCAN", "program": "our DFT code", "energy_above_hull_meV_per_atom": 10, "magnetic_order": "ferrimagnetic"}, "run_times": {"this_property": ["Our DFT code, r²SCAN single point with Bader charges (14 atoms, 144 k-points, spin-polarised): 51 s on 16 vCPUs (AMD EPYC)."]}}